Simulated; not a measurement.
{"material": "amorphous As₃₃S₃₉Se₂₈", "nominal_atomic_percent": {"As": 33.0, "S": 39.0, "Se": 28.0}, "how_its_cells_were_made": "A learned potential (a NEP) cooled 6 melts of about 100 atoms (starting temperature 1200 K) at 0.7 K/ps, under 0.3 GPa, and another, PET-MAD, annealed them. VASP, in r²SCAN+rVV10 without spin, then relaxed each glass's atoms and volume at 0 K. The melts were cooled under a load, which was chosen to bring six trial glasses near their measured densities. So fast a quench leaves more disorder than a real glass has, and the composition may really crystallise or unmix.", "cell": "Number 2 of 6. One cell's values scatter about the glass's.", "atoms_in_the_cell": {"As": 34, "S": 40, "Se": 29}, "structure": {"method": "A learned potential's quench, last relaxed in r²SCAN+rVV10 by our DFT code.", "cubic_cell_side_angstrom": 14.138, "positions_angstrom": {"As": [[11.87, 8.61, 7.28], [13.66, 1.27, 13.78], [3.59, 12.49, 13.06], [6.12, 2.57, 10.61], [11.37, 3.06, 6.2], [2.14, 3.42, 4.1], [7.07, 7.74, 3.14], [4.27, 11.78, 8.29], [6.2, 8.44, 6.12], [0.0, 2.93, 9.52], [2.47, 9.19, 0.38], [1.85, 0.32, 3.32], [11.82, 13.74, 2.33], [2.97, 2.52, 10.92], [2.25, 0.1, 8.16], [6.63, 11.77, 13.54], [12.55, 7.92, 11.52], [6.32, 10.17, 10.45], [9.08, 13.84, 10.68], [5.92, 1.09, 3.43], [11.68, 6.24, 0.9], [0.84, 9.77, 9.61], [7.61, 12.45, 2.74], [4.56, 6.76, 10.45], [2.5, 12.25, 5.33], [10.09, 10.37, 3.93], [13.3, 11.15, 5.18], [12.79, 11.56, 11.15], [1.05, 6.39, 1.75], [3.5, 5.79, 7.03], [8.48, 5.39, 5.52], [12.38, 7.17, 4.1], [10.16, 0.9, 13.94], [8.2, 6.01, 0.01]], "S": [[11.88, 0.93, 12.44], [7.14, 9.65, 4.42], [13.78, 7.83, 9.59], [10.44, 12.93, 0.68], [0.76, 0.31, 12.1], [3.19, 1.54, 4.81], [5.53, 13.58, 12.6], [11.52, 1.6, 7.97], [4.21, 7.51, 8.32], [12.25, 10.64, 3.22], [7.97, 2.82, 11.84], [3.71, 8.69, 2.2], [4.32, 13.84, 7.28], [4.79, 10.52, 13.14], [3.43, 0.39, 1.63], [7.57, 12.0, 7.77], [7.69, 4.87, 1.98], [7.63, 0.45, 2.01], [4.39, 4.98, 1.44], [12.55, 4.42, 9.01], [9.37, 12.51, 4.21], [2.57, 12.55, 9.65], [10.53, 1.41, 4.95], [13.78, 9.15, 6.19], [7.78, 10.1, 8.67], [4.64, 3.49, 12.07], [3.15, 10.57, 6.72], [1.12, 11.03, 4.03], [0.49, 2.16, 3.15], [3.7, 12.52, 1.26], [10.8, 6.74, 10.67], [0.53, 10.34, 11.79], [7.92, 10.87, 11.91], [0.91, 13.32, 6.56], [5.37, 6.95, 4.62], [2.54, 1.13, 12.7], [1.32, 5.64, 7.64], [2.95, 8.15, 11.24], [13.35, 11.26, 8.99], [11.65, 6.62, 6.15]], "Se": [[6.41, 4.4, 8.99], [6.67, 7.84, 10.95], [0.32, 8.64, 1.35], [6.37, 4.1, 5.08], [0.43, 6.09, 4.07], [9.31, 2.08, 10.21], [10.66, 12.89, 9.27], [5.8, 8.46, 1.26], [11.1, 9.83, 11.43], [13.68, 4.99, 0.48], [8.85, 8.08, 0.85], [10.56, 14.07, 6.85], [11.33, 1.92, 1.64], [10.3, 4.72, 13.83], [13.91, 13.45, 1.11], [10.36, 10.28, 6.32], [1.06, 3.48, 7.33], [4.34, 3.72, 8.06], [1.29, 4.21, 11.12], [7.04, 13.45, 9.29], [7.92, 7.03, 7.15], [9.32, 3.95, 7.25], [2.86, 7.15, 13.22], [7.27, 1.96, 5.33], [11.47, 4.68, 11.02], [11.04, 5.43, 3.11], [5.83, 12.96, 4.29], [2.74, 3.57, 1.71], [6.16, 3.6, 1.11]]}}, "density": {"method": "The volume that VASP's r²SCAN+rVV10 gave after the learned potential's quench.", "known_error": "It was about 4% under the measured density in 32 chalcogenide glasses and films.", "g_per_cm3": 3.6}, "thermal_conductivity": {"method": "Calculated by the harmonic theory of Allen and Feldman, in r²SCAN+rVV10 without spin, by our plane-wave PAW DFT code. That relaxed the cell's atoms again at its volume, to 0.003 eV/Å, and found its force constants by perturbation theory, at 300 eV and Γ. They were interpolated to 4×4×4 wavevectors. The long-ranged forces of the Born charges are left out in this cell, where the filled and empty levels at that k-point, which may be a defect's, lie within 0.5 eV, and the levels there are smeared by 0.05 eV. A mode's diffusivity sums its couplings to the others by the heat flux, and we gave that sum's delta function a Gaussian's standard deviation of 0.47 meV, which is four spacings of the lower half of the modes. The modes have Bose–Einstein statistics, and the structure is frozen at every temperature. Anharmonicity, the long free paths of sound waves, any electrons' heat and a film's interfaces are left out.", "known_error": "It usually reads low, and it failed its check on changes. For about 35 chalcogenide glasses and films at room temperature, it gave a median of about 0.75 of the measured value, and 0.6 to 1.15 for eight in ten. Most bulk selenides read about 0.7, as did Ge₂Sb₂Te₅, the best-measured film, while one laboratory's films and two Te-rich glasses mostly read high. It followed the changes among bulk Ge–Ga–Se glasses, but among like tellurides it did worse than assuming none. Other temperatures are unchecked, and many such glasses soften or crystallise below 600 K.", "at_300_k_w_per_m_k": 0.137, "along_x_y_and_z_at_300_k_w_per_m_k": [0.167, 0.131, 0.112], "by_temperature_w_per_m_k": {"100 K": 0.123, "150 K": 0.13, "200 K": 0.134, "250 K": 0.136, "300 K": 0.137, "400 K": 0.138, "500 K": 0.139, "600 K": 0.139}}, "run_times": ["r²SCAN+rVV10 relaxation, perturbation theory and Allen–Feldman sums in our DFT code (103 atoms): 730 s on 16 vCPUs (AMD EPYC)."]}